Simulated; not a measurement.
{"film": "amorphous In–Zn oxide (In:Zn = 1:5)", "defect": "one Cl in place of an O", "series": "Cl atoms in place of O in amorphous In–Zn oxide (In:Zn = 1:5), from site to site", "method": "Plane-wave PAW DFT in our DFT code, at the one k-point (¼, ¼, ¼) and at the film's own fixed lattice. r²SCAN found the structures, with the middle of a smooth cutoff at 330 eV in the searches and then at 540 eV. HSE06, DD-PBE0 and HISS are single points at those structures, at 510 eV. DD-PBE0 has 1/ε∞ = 0.253 of exact exchange, by the film's calculated ε∞, and HISS is a double range-separated hybrid. An even number of electrons was relaxed without spin, and then tested for a lower magnetic state in r²SCAN, but not in the hybrids. \"HSE06, relaxed\" is no single point, but has each structure converged again in HSE06. At each charge DFT relaxed starting structures about the site. Where a first round of those gave a form of the wanted sort, with an even number of electrons, a learned potential proposed more. The lowest form of that sort was taken, which needn't be the lowest in the cell. Where hops were searched, it then settled, step by step, into any lower minimum that it reaches with its charge kept, either over less than 0.2 eV or, if that minimum is no hop away, by a way no higher than its lowest hop. The film wasn't annealed about it. At +1 it's the ion Cl⁻ at the chosen O's site, or within 2.5 Å of it. At −1, r²SCAN searched for a form that traps two further electrons on metals, of which one lies within 4.2 Å of that site or of the ion. Where there is none, or the level (+1/−1) lies over the conduction edge, it's a shallow donor as far as this search shows, and any such trap is at most metastable. Its starts had the ion at or beside its site, so that form and level are for an ion that has had no time to diffuse away. Parting into a neutral vacancy and a distant ion is often lower, and is estimated apart, where both were calculated. That adds the vacancy's formation energy to that of the added ion that is its cell's lowest in r²SCAN, with no interaction or barrier. Charge 0 wasn't searched, since all three traps of one electron that we tested gave it to the band in a larger cell. A formation energy has the Fermi level at the same method's conduction edge, counts Cl from ½Cl₂ and O from ½O₂ at rest, and has Kumagai and Oba's correction for a charge's images. A level (q/q′) is the Fermi level at which those charges' lowest forms tie. Unless they say otherwise, levels are counted from the same method's conduction edge in the perfect cell, with its atoms at rest, so a positive one is in the band. The valence edge is that cell's highest filled level, and a level under it means that the holes would rather be in the band. Two charges' forms may lie at different places, and what is calculated from both then includes the energy of that move. The edges are from a 2×2×2 mesh through Γ. Electrons that spread over more than a quarter of the atoms are the band's, and give no value. Atoms' charges and spins, lengths and harmonic wavenumbers are r²SCAN's, the last with all but the defect's own atoms held. A free energy adds the ideal gases, those atoms' modes and an O₂'s spin states, less the chosen O's three modes for each O of the film that those atoms include or replace, and no other change in the film's vibrations or edges. To see whether the glass itself had relaxed, each of r²SCAN's forms was undone and relaxed, which can miss a gain. A form one hop away wasn't, and may include one. It's the end of a hop that was recorded, and others may end lower. In, Ga and Zn count as bonded to O, F or N within 2.65, 2.35 and 2.5 Å, and to Cl within 0.35 more. Two anions are bonded within 2.1 Å, or 2.3 with Cl. A metal's count of O leaves out an added O₂. Its bond to O is broken or made if it passes that length by 0.15 Å on both sides. Coordinates are in Å from the middle of the defect's anions, or from the O that has most of a lone hole, as are a form's distances to the chosen site and to other forms. The film's change leaves out any atom that is added or taken out, with its bonds.", "film's_making": "The film is modelled by 6 cubic, periodic and stoichiometric cells of 150 atoms, with no surface and no hydrogen of their own. A learned potential cooled each from a melt, at 30 K/ps from 1,900 to 700 K, at no pressure. Most compositions were cooled more slowly, but those like this one then tend to crystallise. 2 more of this film's cells were dropped for beginning to crystallise. r²SCAN relaxed the cells to zero pressure, though a cube keeps a shear stress of about 1 GPa, and aged them: it put a vacancy (neutral, and +2) or a proton at each O, or a hydride beside each metal atom, relaxed, undid that and relaxed again, and kept any form that was over 0.04 eV lower with no O–O or metal–metal bond. A wider search can still find lower ones. A sputtered or ALD film isn't made so, and its structure may differ.", "known_errors": "At 30 sites of ten such defects in three compositions, r²SCAN's search was repeated with up to twice the starts and other random shakes. Of their 55 forms, 51 kept their energy within 0.05 eV. The other four differed by 0.3 to 0.5 eV (20 to 35% of r²SCAN's mean gap), two each way, so a search can miss a lower form. The two that fell were among the five traps beside F or Cl, so the level (+1/−1) may well be too high, there by 0.15 eV. In cells four times as large, relaxed again in r²SCAN at the lower cutoff and with no new search, 55 formation energies moved by 0.13 eV, and 39 levels by 0.12 (root mean squares; both about 9% of that gap). Those of charged added O, of two holes and of two trapped electrons moved by up to 0.5. At the same structures, 16 r²SCAN levels differed in VASP by 0.04 eV, and 47 formation energies by 0.08 (root mean squares; 3 and 6% of that gap). At 15 sites this defect's formation energy at +1 was higher there, by 0.13 eV (9%) on average, for a reason that we haven't traced. From each method's conduction edge, 27 two-electron levels of added O, and of N, F or Cl in an O's place, lay on average 0.60 eV higher in r²SCAN than in the RPA with G₀W₀'s edge, and 0.42 higher in HSE06 (20 and 14% of G₀W₀'s gap). DD-PBE0's and HISS's differed from the RPA's by 2 and 4% of it (root mean squares).", "lab_check": "No energy or level of this defect in an amorphous film was compared with a measurement, so those and their trends with composition are unchecked. In crystals, the enthalpies of making ZnCl₂, GaCl₃ and InCl₃ from their metals' oxides and Cl₂, with O₂ given off, were compared with measured ones, at 298 K and with r²SCAN's harmonic modes. HSE06's were 0.06 eV off for each Cl (a root mean square; 25% of these small enthalpies), within our bar of 0.2 eV, r²SCAN's 28%, DD-PBE0's 24% and HISS's 9%. HSE06's changes between metals were off by 12% of the measured changes, within our bar of 50%. None has dispersion, which would lower these open crystals, so errors may cancel there. HSE06's gap of amorphous InGaZnO₄ is 21% under measured ones, and DD-PBE0's and HISS's are 8 to 9% over.", "cell": {"atoms": "In12 Zn60 O78", "side_Å": 12.24, "film's_density_g/cm³": 5.92}, "site": "cell 3, site 128 (In2Zn2), an O that was chosen at random, apart from its cell's others", "that_O_in_the_perfect_film": {"its_metals_(and_how_many_O_each_has)": "Zn at 1.98 Å (4 O), Zn at 2.01 Å (4 O), In at 2.16 Å (5 O), In at 2.23 Å (5 O)", "Bader_charge_e": -1.28, "electron's_potential_energy_over_the_mean_at_O_eV": -0.19, "atoms_within_3.5_Å_of_it_xyz": "O 0.00 0.00 0.00; Zn 0.26 -1.38 1.40; Zn 0.69 1.82 0.50; In -2.09 0.45 -0.29; In 1.75 -0.20 -1.36; O 2.22 1.74 -0.73; O -2.11 1.38 1.57; O 0.78 -1.79 -2.35; O -0.08 2.14 -2.19; O 1.07 1.58 2.40; O 2.79 -1.29 0.18; O -1.54 -1.74 2.13; O -2.16 -0.12 -2.32; O 0.46 -3.20 0.60; Zn -0.10 -3.15 -1.26"}, "cell's_gap_eV": {"r²SCAN": 0.87, "HSE06": 1.99, "DD-PBE0": 2.71, "HISS": 2.87, "HSE06, relaxed": 2.01}, "calculated_static_permittivity_in_the_correction": 12.1, "charges": [{"charge": "+1", "starting_structures": "22", "it_is": "a chloride ion", "its_anions": [{"atom": "Cl", "its_metals_(and_how_many_O_each_has)": "Zn at 2.36 Å (3 O), Zn at 2.39 Å (3 O), In at 2.57 Å (4 O), In at 2.89 Å (5 O)", "Bader_charge_e": -0.64}], "from_the_chosen_site_Å": 0.25, "film's_change": {"furthest_move": "Zn by 0.80 Å", "move_over_0.5_Å": "1 Zn and 2 In", "bonds_broken": "2 Zn–O", "bonds_made": "1 In–O"}, "atoms_within_3.5_Å_xyz": "Cl 0.00 0.00 0.00; Zn 0.37 -1.50 1.79; Zn 0.94 2.15 0.44; In -2.48 0.61 -0.22; In 2.46 -0.17 -1.50; O 0.99 -1.56 -2.29; O -2.10 1.55 1.60; O -2.05 0.18 -2.29; O 2.39 1.81 -0.76; Zn 0.05 -2.89 -1.17; O 1.18 1.76 2.34; O -1.47 -1.63 2.34; O 0.60 -3.09 0.70; O 0.05 2.45 -2.12; O 3.02 -1.16 0.28; Zn -0.70 -0.94 -3.21", "its_own_atoms'_wavenumbers_cm⁻¹": [243, 228, 205], "formation_energy_eV": {"r²SCAN": 1.04, "HSE06": 1.28, "DD-PBE0": 1.58, "HISS": 1.5, "HSE06, relaxed": 1.3}, "of_which_the_images'_correction_in_r²SCAN_eV": 0.09, "to_add_for_a_free_energy_eV": {"against": "1 bar of Cl₂ and 0.2 bar of O₂", "100 °C": -0.03}}, {"charge": "−1", "starting_structures": "33, of which 33 shared their charge with a band, or had no bond to hold it", "no_form": "r²SCAN found none here, and the hybrids weren't tried."}], "levels_from_the_conduction_edge_eV": "None was found: in r²SCAN no form kept further electrons at the defect, so there it's probably a shallow donor.", "formation_energy_of_this_site's_bare_vacancy,_before_any_settling_elsewhere,_by_charge_eV": {"+2": {"r²SCAN": 3.5, "HSE06": 3.72, "DD-PBE0": 4.37, "HISS": 4.73, "HSE06, relaxed": 3.74}, "0": {"r²SCAN": 3.91, "HSE06": 3.62, "DD-PBE0": 3.65, "HISS": 4.01, "HSE06, relaxed": 3.61}}, "energy_of_filling_it_from_½Cl₂,_with_electrons_at_the_conduction_edge_eV": {"from charge 0 to +1": {"r²SCAN": -2.87, "HSE06": -2.34, "DD-PBE0": -2.06, "HISS": -2.51, "HSE06, relaxed": -2.32}, "from charge +2 to +1": {"r²SCAN": -2.46, "HSE06": -2.44, "DD-PBE0": -2.79, "HISS": -3.22, "HSE06, relaxed": -2.45}}, "if_it_parts_into_that_vacancy_and_a_distant_ion": {"added_ions_compared_in_this_cell": 1, "formation_energy_of_the_lowest_at_−1_eV": {"r²SCAN": -0.65, "HSE06": -0.54, "DD-PBE0": -0.88, "HISS": -1.15, "HSE06, relaxed": -0.55}, "its_sum_with_the_neutral_vacancy's_eV": {"r²SCAN": 3.27, "HSE06": 3.08, "DD-PBE0": 2.76, "HISS": 2.86, "HSE06, relaxed": 3.06}, "level_(+1/−1)_with_that_sum,_from_the_conduction_edge_eV": {"r²SCAN": 1.11, "HSE06": 0.9, "DD-PBE0": 0.59, "HISS": 0.68, "HSE06, relaxed": 0.88}, "note": "The bare vacancy is shallow in r²SCAN, so the band may take its electrons."}, "note_on_the_runs": "A run of rough relaxations has up to four, with the time of all and the steps of the longest.", "run_times": ["rough r²SCAN relaxations of a search, in our DFT code, 18 runs (150 atoms): 36 to 2,159 s each on 4 vCPUs (AMD EPYC, Intel Xeon).", "relaxations with a learned potential, and not DFT (150 atoms): 5 s on one shared H100.", "r²SCAN relaxation and single point, in our DFT code, 2 runs (150 atoms): 218 to 290 s each on 8 vCPUs (Intel Xeon).", "single points in HSE06, DD-PBE0, HISS, with the search for lower states, in our DFT code, 2 runs (150 atoms): 37 to 38 s each on one H100.", "HSE06 relaxation and single point, in our DFT code, 2 runs (150 atoms): 19 to 21 s each on one H100.", "r²SCAN force constants by finite differences, in our DFT code, 2 runs (150 atoms): 162 to 178 s each on 8 vCPUs (AMD EPYC, Intel Xeon).", "the molecule Cl₂ in each method, with its modes, in our DFT code (2 atoms): 140 s on 8 vCPUs (AMD EPYC).", "the molecule O₂ in each method, in our DFT code (2 atoms): 44 s on one H200.", "single points in r²SCAN, HSE06, DD-PBE0, HISS, with the search for lower states, in our DFT code (150 atoms): 119 s on one H100.", "single points in HSE06, with the search for lower states, in our DFT code (150 atoms): 34 s on one H100."]}